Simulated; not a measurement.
{"formula": "Ca2Rh2ZnSn3", "space_group": "Cm", "property": "band gap", "method": {"name": "HSE06, without phonons or spin–orbit coupling", "program": "dft", "known_error": "In our tests HSE06 closed several narrow gaps, of up to 0.3 eV, and an optical one of 0.75 eV. A zero can also be false where the real crystal has a lower symmetry."}, "values": {"band_gap_eV": 0.0, "band_gap_with_spin_orbit_eV": null}, "structure": {"cell": {"a": 10.615, "b": 4.348, "c": 7.419, "beta": 90.29}, "sites": [["Ca", "2a", 0, 0, 0], ["Ca", "2a", 0.1317, 0, 0.4781], ["Rh", "2a", 0.2738, 0, 0.9919], ["Rh", "2a", 0.851, 0, 0.4953], ["Zn", "2a", 0.7232, 0, 0.1881], ["Sn", "2a", 0.4141, 0, 0.2899], ["Sn", "2a", 0.4175, 0, 0.6937], ["Sn", "2a", 0.708, 0, 0.8]], "relaxed_in": "r²SCAN", "starting_structure": "a calculated one from the Open Quantum Materials Database"}, "ground_state": {"method": "r²SCAN", "program": "dft", "energy_above_hull_meV_per_atom": 24, "band_gap_eV": 0.0, "band_gap_with_spin_orbit_eV": 0.0, "magnetic_order": "none"}, "notes_on_the_results": {"notes": ["HSE06 with spin–orbit coupling wasn't run, since so plain a metal would have no gap with it either."]}, "run_times": {"this_property": ["HSE06 single point with band energies (8 atoms, 108 k-points, bands at 9 k-points): 36 s on 16 vCPUs (AMD EPYC)."]}}